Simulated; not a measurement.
{"formula": "Zn4Se3S", "space_group": "P-43m", "property": "thermal expansion", "method": {"name": "the quasi-harmonic approximation to first order (Grüneisen's relation), by finite displacements in r²SCAN", "program": "The DFT code for the forces and stresses, with our own scripts for the phonons and their sums", "known_error": "In our test of r²SCAN on 31 insulators without moments, mostly simple and all bonded in three dimensions, the mean coefficient near 300 K was typically 9% from the measured one, and nine in ten were within 20%."}, "notes": ["The phonons are frozen waves at 5 special wavevectors, in supercells of up to 32 atoms, with the crystal pulled and pushed by up to 0.8%.", "The modes and the stiffness are kept as at 0 K, so above 300 K a real crystal's coefficient usually rises further than these do.", "The full quasi-harmonic approximation, which lets the crystal soften as it swells and here, as a simplification, takes each frequency as a straight line in the strain, tends to overshoot in insulators.", "The listed modes are at the volume of 0 K, and their Grüneisen parameters are for pressure from all sides. A single mode's is less sure than a group's, above all at a low frequency.", "Left out are defects, melting and other changes of phase, and any anharmonicity beyond the modes' shift with strain.", "A mean coefficient is over the directions, and at one temperature unless a range is named. The bulk moduli are Reuss's bound. Those at 0 and 300 K are the static lattice's at those temperatures' volumes, so they have only the softening that comes from swelling. The modes are grouped by frequency, and their Grüneisen parameters are weighted by heat capacity. Those, the thermal pressures and any compliances are at the volume of 0 K with zero-point motion, and the mean coefficient is the thermal pressure over three times the modulus there.", "Wavevectors q are in the reciprocal axes of the conventional cell.", "The remaining notes are on the crystal's structure and ground state.", "The gap in r²SCAN is typically 20 to 30% too narrow, by our tests."], "values": {"mean_linear_expansion_at_300_K_1e-6_per_K": 7.9, "mean_linear_expansion_by_temperature_1e-6_per_K": {"100 K": 3.8, "200 K": 7.0, "300 K": 7.9, "400 K": 8.3, "500 K": 8.4, "700 K": 8.6, "1000 K": 8.7, "1300 K": 8.7}, "mean_linear_expansion_from_300_to_1000_K_1e-6_per_K": 8.5, "fully_quasi_harmonic_expansion_at_300_K_1e-6_per_K": 8.2, "mean_gruneisen_parameter_at_300_K": 0.9, "mean_frequency_by_third_of_the_modes_cm-1": {"lowest": 74, "middle": 181, "highest": 247}, "gruneisen_parameter_by_third_of_the_modes": {"lowest": -0.2, "middle": 1.4, "highest": 1.7}, "part_of_mean_expansion_by_third_of_the_modes_1e-6_per_K": {"lowest": -0.7, "middle": 4.0, "highest": 4.6}, "thermal_pressure_at_300_K_MPa_per_K": 1.6, "zero_point_swelling_percent_of_volume": 0.44, "volume_at_300_K_Å3_per_atom": 22.11, "density_at_300_K_g_per_cm3": 4.98, "static_bulk_modulus_GPa": 68, "bulk_modulus_at_0_K_GPa": 67, "bulk_modulus_at_300_K_GPa": 66, "heat_capacity_at_constant_pressure_at_300_K_J_per_K_mol_atoms": 23.6, "specific_heat_at_300_K_J_per_g_K": 0.355, "calculated_wavevectors": [{"at": "q = (1/4, 0, 0)", "percent_of_zone": 12.5, "modes_as_cm-1_and_gruneisen_parameter": [[40, 0.1], [40, 0.1], [63, 1.3], [75, -0.8], [75, -0.8], [83, -0.3], [83, -0.3], [87, -0.6], [91, -0.2], [170, 1.26], [192, 1.2], [193, 1.1], [197, 1.54], [197, 1.54], [208, 1.8], [208, 1.8], [213, 2.04], [216, 1.9], [216, 1.9], [221, 1.5], [239, 1.26], [286, 1.74], [286, 1.74], [306, 1.42]]}, {"at": "q = (1/4, 1/4, 0)", "percent_of_zone": 25.0, "modes_as_cm-1_and_gruneisen_parameter": [[39, -0.5], [57, 0.2], [76, -0.8], [78, -0.5], [82, -0.1], [84, -0.2], [86, -0.2], [92, 0.8], [101, 0.3], [166, 1.2], [166, 1.2], [184, 1.16], [199, 1.53], [207, 1.77], [208, 1.74], [210, 1.81], [211, 1.93], [217, 1.83], [219, 1.55], [219, 1.7], [236, 1.39], [288, 1.72], [289, 1.65], [302, 1.48]]}, {"at": "q = (1/2, 1/4, 0)", "percent_of_zone": 25.0, "modes_as_cm-1_and_gruneisen_parameter": [[63, -0.4], [64, -0.3], [76, -0.1], [77, -0.1], [81, -0.1], [81, -0.2], [99, 0.0], [101, 0.2], [125, 1.1], [136, 1.2], [168, 1.2], [170, 1.19], [202, 1.57], [203, 1.54], [208, 1.83], [209, 1.97], [210, 1.85], [218, 1.81], [219, 1.86], [223, 1.56], [235, 1.32], [290, 1.71], [291, 1.64], [300, 1.5]]}, {"at": "q = (1/2, 1/4, 1/4)", "percent_of_zone": 25.0, "modes_as_cm-1_and_gruneisen_parameter": [[60, -0.8], [64, -0.6], [69, -0.2], [69, -0.2], [74, -0.5], [76, -0.2], [90, 0.0], [94, 0.2], [140, 1.0], [150, 1.1], [167, 1.0], [169, 1.1], [206, 1.73], [207, 1.65], [208, 1.85], [210, 1.81], [211, 1.79], [215, 1.84], [219, 1.82], [221, 1.57], [230, 1.39], [286, 1.72], [292, 1.65], [295, 1.56]]}, {"at": "q = (1/2, 1/2, 1/4)", "percent_of_zone": 12.5, "modes_as_cm-1_and_gruneisen_parameter": [[60, -1.0], [61, -0.9], [65, -0.8], [65, -0.8], [74, -0.2], [77, -0.1], [77, -0.1], [80, -0.1], [156, 0.9], [166, 0.9], [166, 0.9], [166, 1.0], [206, 1.95], [209, 1.79], [210, 1.76], [210, 1.76], [211, 1.69], [215, 1.83], [215, 1.83], [220, 1.46], [224, 1.58], [288, 1.72], [289, 1.65], [289, 1.65]]}]}, "structure": {"cell": {"a": 5.597}, "sites": [["Zn", "4e", 0.2436, 0.2436, 0.2436], ["Se", "3c", 0, 0.5, 0.5], ["S", "1a", 0, 0, 0]], "relaxed_in": "r²SCAN", "starting_structure": "an ordered model of a disordered alloy, made by putting other elements into a structure from the Materials Project or the Crystallography Open Database and relaxing it with the learned potential PET-OMat"}, "ground_state": {"method": "r²SCAN", "program": "dft", "energy_above_hull_meV_per_atom": 7, "magnetic_order": "none"}, "notes_on_the_results": {"notes": ["As a check, a set that samples the zone more coarsely (2 special wavevectors, in supercells of up to 32 atoms) gives a mean coefficient of 7.9 × 10⁻⁶/K and a mean Grüneisen parameter of 0.90. Both sets were chosen by the learned potentials PET-OMAD and PET-MAD, which give 7.3 and 8.7 × 10⁻⁶/K for the mean coefficient, on structures that the potentials relaxed and DFT didn't.", "In the coarser set of wavevectors, the Grüneisen parameters of the groups of modes differ by up to 0.01, and their mean frequencies by up to 1%.", "Modes with a negative Grüneisen parameter cancel 10% of what the rest adds to the mean coefficient. In the coarser set that share is 11%.", "In DFT the crystal has no imaginary mode at the wavevectors that were calculated for these numbers, near the volume that zero-point motion gives it. It is stable throughout the zone in the learned potentials PET-OMAD, PET-MAD and PET-OMat, on structures that the potentials relaxed and DFT didn't.", "A separate calculation of its harmonic spectrum, by frozen waves, found no imaginary mode at its own wavevectors."]}, "run_times": {"this_property": ["The learned potential PET-OMAD, relaxation, and quasi-harmonic phonons in supercells (8-atom unit cell): 67 s on 4 vCPUs (AMD EPYC).", "The learned potential PET-MAD, relaxation, and quasi-harmonic phonons in supercells (8-atom unit cell): 78 s on 4 vCPUs (AMD EPYC).", "The learned potential PET-OMat, relaxation, and quasi-harmonic phonons in supercells (8-atom unit cell): 30 s on 4 vCPUs (Intel Xeon).", "r²SCAN single point, 8 runs (8 atoms, 128 k-points): 9 to 11 s each on 4 vCPUs (AMD EPYC), summing to 81 s.", "r²SCAN single point, 58 runs (32 atoms): from 24 s to 68 s (both of those: 32 k-points) on 16 vCPUs (AMD EPYC), summing to 34 min.", "Together these used 9.4 vCPU-hours."]}}